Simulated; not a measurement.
{"formula": "Bi2O3", "space_group": "P2_1/c", "property": "relaxed structure and ground state", "method": {"name": "optB86b-vdW", "program": "VASP 6.6.1", "in_general": "The crystal is relaxed with density functional theory in VASP, a plane-wave PAW code, using optB86b-vdW, a nonlocal van der Waals functional, with spin. DFT starts from a learned potential's guess (PET-MAD or PET-OMat) where that lies near the starting structure, and from the starting structure too where the guess goes far. A few collinear magnetic orders are tried wherever a moment survives, and the relaxation keeps the starting symmetry unless such an order lowers it. All this is at 0 K, for perfectly ordered crystals, without zero-point energy, spin–orbit coupling or a Hubbard U. VASP gives the energies, forces and stresses, and our own optimiser moves the atoms and the cell, with the stress corrected for the finite cutoff.", "caveats": ["Spin–orbit coupling, which is left out, may narrow this gap. In our tests on 266 insulators with bismuth, pooled over methods from PBE and r²SCAN to hybrids and G₀W₀, it took 0.45 eV off the gap in the median, and up to 1.7."]}, "values": {"volume_Å3_per_atom": 16.51, "density_g_per_cm3": 9.38, "formation_energy_eV_per_atom": -1.335, "band_gap_eV": 2.19, "least_direct_gap_eV": 2.44, "magnetic_order": "none"}, "structure": {"cell": {"a": 5.899, "b": 8.109, "c": 7.464, "beta": 112.38}, "sites": [["Bi", "4e", 0.0225, 0.1881, 0.3672], ["Bi", "4e", 0.4608, 0.5442, 0.7244], ["O", "4e", 0.2292, 0.5334, 0.9857], ["O", "4e", 0.2639, 0.5514, 0.3762], ["O", "4e", 0.2773, 0.2044, 0.2069]], "relaxed_in": "optB86b-vdW", "starting_structure": "a measured one from the Crystallography Open Database", "before_relaxation": {"space_group": "P2_1/c", "cell": {"a": 5.844, "b": 8.157, "c": 7.503, "beta": 112.97}, "sites": [["Bi", "4e", 0.0227, 0.1837, 0.3615], ["Bi", "4e", 0.4599, 0.5426, 0.7238], ["O", "4e", 0.232, 0.5283, 0.9894], ["O", "4e", 0.2649, 0.5477, 0.3728], ["O", "4e", 0.2771, 0.1957, 0.2074]]}}, "measured": ["Measured at an unlisted temperature: a = 5.844 Å, b = 8.157 Å, c = 7.503 Å and β = 112.97° (Ivanov et al., Powder Diffraction 16, 227, 2001; COD 1526458). The relaxed volume is 0.3% larger. In the measured cell, the relaxed fractional coordinates put every atom within 0.08 Å of its measured place."], "notes_on_the_results": {"notes": ["Relaxed Bi₂O₃: space group P2_1/c, 20 atoms in the primitive cell, 16.51 Å³ per atom, 9.38 g/cm³", "Neighbours: Bi1 has 5 O at 2.16 to 2.56 Å. Bi2 has 6 O at 2.17 to 2.78 Å. O1 has 4 Bi at 2.16 to 2.78 Å. O2 has 3 Bi (1 at 2.17, 1 at 2.25 and 1 at 2.41 Å). O3 has 4 Bi at 2.25 to 2.56 Å. The shortest Bi–Bi distance is 3.44 Å.", "Formation energy: −1.335 eV per atom, from rhombohedral Bi (space group R-3m) and O₂ molecules.", "Magnetism: no moments survive from a start with parallel spins.", "Band gap (optB86b-vdW): 2.19 eV, indirect, from a point near k = (0.15, 0, −0.51) to Γ. The least direct gap is 2.44 eV, at a point near k = (0.29, 0, 0.29). Spin–orbit coupling, which is left out, may narrow this gap. In our tests on 266 insulators with bismuth, pooled over methods from PBE and r²SCAN to hybrids and G₀W₀, it took 0.45 eV off the gap in the median, and up to 1.7. Here k is in the reciprocal axes of the conventional cell."]}, "run_times": {"this_calculation": ["VASP, optB86b-vdW single point, 2 runs (20 atoms): 92 s (20 k-points, spin-polarised, light settings) and 2.4 min (72 k-points) on 32 vCPUs.", "The learned potential PET-OMat, finite-difference Hessian to precondition DFT's relaxation (20 atoms): 10 s on 4 vCPUs (Intel Xeon).", "VASP, optB86b-vdW relaxation (20 atoms, 20 k-points, 4 steps): 3.1 min on 32 vCPUs (AMD EPYC).", "VASP, optB86b-vdW single point with band energies (20 atoms, 36 k-points, bands at 115 k-points): 5.0 min on 32 vCPUs (AMD EPYC).", "Together these used 6.4 vCPU-hours."]}}